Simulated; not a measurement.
{"step": "Ti(CH3C(CH2)CH3)Br3* → TiBr3* + CH3C(CH2)CH3*", "face": "Al₃Ti(110)", "about": "Part of a network of reactions for the thermal atomic layer deposition of Al3Ti on itself. The slab was cut from the crystal at rev-vdW-DF2's lattice (a = 3.833, c = 8.610 Å), and is 8.1 Å thick, with its lowest 57% of atoms held and Al outermost. In rev-vdW-DF2 it had the lowest surface energy of 23 endings of 9 low-index faces that aren't polar, each in its smallest cell, at chemical potentials midway between those of the film's equilibria with its two neighbouring solids. In rev-vdW-DF2's tests of this slab with Cl, CO and an adatom, a finer k-mesh than the energies' moved an energy of adsorption by up to 0.03 eV (1.9%), a wider cell (where the site was the same) by 0.007 eV (0.5%), and more held layers by 0.07 eV (4.5%), where the percentages are of those energies' mean size.", "method": "Plane-wave PAW DFT in our DFT code. rev-vdW-DF2 made the structures and vibrations, from starts that learned potentials proposed, and r²SCAN+rVV10, optB88-vdW and RPBE are single points on those structures. optB88-vdW is close kin to rev-vdW-DF2, so their agreement shows little, and RPBE has no dispersion, so it binds large fragments too weakly. A star marks what is adsorbed. Each fragment is alone in its cell on a clean face, where a film that grows is crowded and rough. Energies are electronic, with no zero-point energy unless they say so. The slab is Al66Ti18, with its lowest 48 atoms held, in a cell of 1.40 nm² by 27.5 Å, with a dipole correction. Its k-mesh is 2×2 shifted for structures and 3×3 shifted for energies, which are extrapolated from a Gaussian smearing of 0.2 eV. Each energy had a search for lower electronic states. rev-vdW-DF2's also tested for a magnet, and the other methods have spin only where it found one. Wavenumbers are with the slab held still, so by the reduced mass the stretch of a bond to one of its atoms is too low, by up to about half where that atom is much the lighter. Reactants and products are each at their lowest found, and apart, from runs that aren't among those timed here. Atoms count as bonded within 1.22 times the sum of their covalent radii plus 0.1 Å, and hollows of different stacking aren't told apart.", "search": "The learned potential PET-MAD began 32 scans, and refined the lowest, which it also tried at 24 other places. Another learned potential climbed from 32 copies of the lowest tops. DFT tried 4 of the lowest paths, and a lower one may exist. Moves between sites and conformers are taken to be faster than the step. One calculator jumped between all these structures, which is the likely cause of any warning on its trajectory's energy.", "known_errors": ["Against 15 barriers of small molecules on Ru, Rh, Ir and NiAl, derived from measurements (three are those of functionals that match molecular beams, one of them RPBE), the mean absolute error was 0.41 eV (46% of the mean size) in rev-vdW-DF2, 0.50 (55%) in r²SCAN+rVV10, 0.35 (39%) in optB88-vdW and 0.16 (18%) in RPBE. On average rev-vdW-DF2 put the 7 from the gas 0.56 eV (77%) too low, the 5 splittings on the surface 0.29 eV (31%) too low and the 3 recombinations 0.28 eV (22%) too high. In rev-vdW-DF2, 29 differences between them of over 0.2 eV (0.87 on average) were 58% off, and 86% had the right sign. So rev-vdW-DF2 missed our pass mark (0.2 eV and 25%, with differences under 50% off and 85% right in sign). RPBE met it. Trends between faces are barely tested. No measured case had a halogen, a precursor or a large ligand, or was on Mo or a silicide.", "In all 26 whole reactions that were checked against tabulated enthalpies (of metal halides, carbonyls and RuO₄), all four methods put the way from the gaseous precursor to the film too far uphill, by a mean 1.6 to 1.9 eV a molecule (47% to 57% of the mean size). Their spread doesn't show this error, and how it's shared among the steps is unknown.", "A random 162 steps were searched again on PET-MAD alone, about three times as hard and from another seed. In rev-vdW-DF2 its top was over 0.1 eV lower (about 14% of a typical barrier) in 24, and that much higher in 11. Only 10 of the lower ones were converged saddles that lead to the products, and those were at most 0.5 eV lower.", "As a test of the program alone, VASP made r²SCAN+rVV10 single points on the same structures for 1099 steps of smaller fragments without spin. Its barriers differed from our DFT code's by a mean 0.004 eV (0.6% of their mean size), and by at most 0.03."], "outcome": "The top is a saddle that was converged on DFT's forces, with a negative curvature along its mode. DFT relaxations from its two sides gave the structures before and after it. Those could stop at 0.05 eV/Å, so either may be a shelf and no true minimum.", "top_above_the_reactants_eV": {"rev-vdW-DF2": 0.48, "r²SCAN+rVV10": 0.44, "optB88-vdW": 0.45, "RPBE": 0.39, "range": "0.09 eV, 20% of their mean size (0.04 eV without RPBE)"}, "reaction_energy_eV": {"rev-vdW-DF2": 0.05, "r²SCAN+rVV10": -0.04, "optB88-vdW": 0.04, "RPBE": -0.43, "range": "0.48 eV, 343% of their mean size (0.09 eV without RPBE)", "signs": "differ"}, "rates": {"about": "By transition-state theory, at kT/h over the highest in free energy of the top and the two sides, with no tunnelling, diffusion or count of equivalent paths. Where two fragments meet, a constant is per site, and is to be multiplied by both coverages. The adsorbate's atoms vibrate harmonically on a rigid slab, with imaginary modes and those under 50 cm⁻¹ raised to that, which understates the entropy of what is loosely bound.", "°C": [200, 300, 400], "forward": {"rev-vdW-DF2_zero_point_change_to_the_top_eV": -0.03, "rev-vdW-DF2_prefactor_over_the_top_at_300_°C_per_s": "1.3e+13", "log10_rate_constant_per_s": {"rev-vdW-DF2": [8.2, 9.1, 9.7], "r²SCAN+rVV10": [8.6, 9.4, 10.0], "optB88-vdW": [8.5, 9.3, 9.9], "RPBE": [9.2, 9.9, 10.4], "range": [1.0, 0.8, 0.7], "range_without_RPBE": [0.4, 0.3, 0.3]}}, "backward": {"rev-vdW-DF2_zero_point_change_to_the_top_eV": -0.04, "rev-vdW-DF2_prefactor_over_the_top_at_300_°C_per_s": "4.2e+10", "log10_rate_constant_per_s": {"rev-vdW-DF2": [6.5, 7.2, 7.7], "r²SCAN+rVV10": [5.9, 6.7, 7.3], "optB88-vdW": [6.7, 7.4, 7.8], "RPBE": [2.3, 3.7, 4.7], "range": [4.4, 3.7, 3.1], "range_without_RPBE": [0.8, 0.7, 0.5]}}}, "in_rev-vdW-DF2": {"apart": {"Ti(CH3C(CH2)CH3)Br3*": "Ti to 4 Al and 1 Ti; Br to 1 Al (×3); C to 1 Al (×2)", "TiBr3*": "Ti to 4 Al and 1 Ti; Br to 1 Al (×3)", "CH3C(CH2)CH3*": "no bond to the slab"}, "along_the_path": {"before": {"eV_against_the_top_on_the_structures_mesh": -0.5, "parting_Ti1–C5_Å": 2.44, "bonded": "Ti to 4 Al and 1 Ti; Br to 1 Al (×3); C to 1 Al (×2)"}, "top": {"eV_against_the_top_on_the_structures_mesh": 0.0, "parting_Ti1–C5_Å": 4.03, "bonded": "Ti to 4 Al and 1 Ti; Br to 1 Al (×3); C to 1 Al (×2)"}, "after": {"eV_against_the_top_on_the_structures_mesh": -0.07, "parting_Ti1–C5_Å": 4.21, "bonded": "Ti to 4 Al and 1 Ti; Br to 1 Al (×3); C to 1 Al (×2)"}}, "at_the_top": {"bonds_to_the_slab_Å": {"Ti1–Ti(s)": [2.7], "Ti1–Al(s)": [2.81, 2.96, 2.97, 3.05], "Br2–Al(s)": [2.58], "Br3–Al(s)": [2.6], "Br4–Al(s)": [2.61], "C5–Al(s)": [2.06], "C8–Al(s)": [2.03]}, "own_bonds_Å": {"Ti1–Br2": 2.57, "Ti1–Br3": 2.51, "Ti1–Br4": 2.59, "C5–C8": 1.53, "C8–C9": 1.53, "C8–C13": 1.52}, "bader_charge_e": -2.24, "bader_charges_e": {"Ti1": 1.1, "Br2": -0.69, "Br3": -0.67, "Br4": -0.68, "C5": -0.67, "C8": -0.52, "C9": 0.02, "C13": 0.01}, "work_function_eV": {"clean": 4.3, "with_it": 4.53}, "d_band_centre_of_the_bonded_atoms_when_clean_eV": 1.23, "moment_of_the_cell_μB": 0.5, "largest_move_of_a_slab_atom_Å": 0.24, "wavenumbers_cm-1": "41i 34 46 53 69 82 98 98 104 109 123 126 178 196 209 217 246 256 268 296 360 428 525 556 784 924 931 968 984 1013 1086 1159 1179 1338 1352 1365 1414 1422 1433 1438 2817 2865 2871 2876 2932 2955 2960 3007", "structure_Å": "Ti1 0.00 0.00 1.47; Br2 -1.00 2.07 2.62; Br3 1.69 -1.48 2.60; Br4 -1.91 -1.44 2.44; C5 2.48 3.16 1.74; H6 2.50 4.24 1.48; H7 1.78 3.09 2.60; C8 3.90 2.68 2.05; C9 4.73 3.76 2.74; H10 5.76 3.43 2.93; H11 4.78 4.70 2.16; H12 4.28 4.01 3.72; C13 3.91 1.41 2.88; H14 4.94 1.07 3.10; H15 3.40 0.58 2.37; H16 3.40 1.57 3.85; Ti(s) 0.24 0.14 -1.21; Al(s) 1.58 2.24 0.13; Al(s) -1.17 -2.10 0.02; Al(s) -1.14 2.35 0.06; Al(s) 1.62 -2.02 0.05; Al(s) 4.48 2.24 0.15"}}, "doubts": ["Some of these results are doubtful; see the notes after them."], "notes_on_the_results": {"doubts": ["TiBr3* has a moment in r²SCAN+rVV10 that differs from rev-vdW-DF2's by over 2 μB, so that energy may include the slab's own magnetism.", "TiBr3* had the program's warning on its electronic state: unconfirmed state.", "The top has a moment in r²SCAN+rVV10 that differs from rev-vdW-DF2's by over 2 μB, so that energy may include the slab's own magnetism."]}, "run_times": ["a search for a fragment's poses with the learned potential PET-MAD (100 atoms): 1,460 s on 16 vCPUs (Intel Xeon).", "a search for a step's saddles with the learned potential PET-MAD (100 atoms): 861 s on 16 vCPUs (AMD EPYC).", "rev-vdW-DF2 search for a saddle and its ends in our DFT code, with the learned potential PET-MAD choosing the steps, 2 runs (100 atoms): 744 to 2,802 s each on 16 vCPUs (AMD EPYC, Intel Xeon).", "rev-vdW-DF2 relaxation of a slab in our DFT code (84 atoms): 22 s on 16 vCPUs (AMD EPYC).", "rev-vdW-DF2 single point on a slab in our DFT code, with a search for lower electronic states, 3 runs (84 to 100 atoms): 15 to 268 s each on 16 vCPUs (AMD EPYC).", "r²SCAN+rVV10 single point on a slab in our DFT code, with a search for lower electronic states, 2 runs (84 to 100 atoms): 85 to 1,231 s each on 16 vCPUs (AMD EPYC, Intel Xeon).", "optB88-vdW single point on a slab in our DFT code, with a search for lower electronic states, 2 runs (84 to 100 atoms): 29 to 425 s each on 16 vCPUs (AMD EPYC, Intel Xeon).", "RPBE single point on a slab in our DFT code, with a search for lower electronic states, 2 runs (84 to 100 atoms): 21 to 392 s each on 16 vCPUs (AMD EPYC, Intel Xeon).", "searches for saddles and their ends with a learned potential, and not DFT (100 atoms): 27 s on one shared H100.", "rev-vdW-DF2 force constants of an adsorbate by finite differences in our DFT code, 3 runs (100 atoms): 627 to 1,088 s each on 16 vCPUs (AMD EPYC, Intel Xeon)."]}